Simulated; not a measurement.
{"formula": "MoSe2", "space_group": "R3m", "property": "point defect", "of": {"defect": "As on Se's site", "site": ["Se", "3a", 0, 0, 0.4178]}, "method": {"name": "r²SCAN+rVV10 supercell at one k-point, searched from several starting structures in PBEsol, corrected for its size, and set against HSE06's band edges", "program": "VASP 6.6.1, with our DFT code for the band edges and the permittivity, and pydefect 0.10.1 for the correction", "known_error": "Twenty-four acceptors' levels were 0.26 eV from measured ones on average, and mostly too deep; formation energies were 0.5 eV off for Schottky and Frenkel pairs, nearly all in halides, and a like calculation of neutral oxygen vacancies was 0.8 eV off."}, "notes": ["Charges from +1 to −1 were calculated, in a supercell of 48 atoms whose images lie 10.1 Å apart. There, at one mean-value k-point, away from Γ, VASP relaxed seven defect structures with PBEsol, and then, with r²SCAN+rVV10, the best at each charge that the defect held. A relaxation stops, often at its first step in the second functional, once it is predicted to gain under 4 meV more in the first or 8 meV in the second, and that gain is counted. One that runs out of steps may have up to 50 meV left. The size correction (after Kumagai and Oba) uses a static permittivity of 6.9 to 16.4 by axis. Of two sites it is on the one that is lowest at a charge of −1, by 0.00 eV in PBEsol. Its other charges were started only there, and on another site its levels may differ.", "Only the nearest neighbours are listed, so longer bonds may be left out."], "caution": "Some of these results are doubtful; see the notes after them.", "values": {"host_band_gap_eV": 1.41, "stable_charges": [0, -1], "transition_levels": [{"charges": "0/-1", "above_valence_band_eV": 0.08, "below_conduction_band_eV": 1.33, "kind": "shallow acceptor"}], "formation_energy_with_fermi_level_at_valence_band_top_eV": {"0": 0.93, "-1": 1.01}, "formation_energy_with_fermi_level_in_mid_gap_eV": 0.31, "growth_for_these_energies": {"favours_the_defect": "most", "chemical_potentials_from_elements_at_0_K_eV": {"As": -0.19, "Se": -0.87}, "in_equilibrium_with": ["solid MoAs₂ from the Materials Project"]}}, "structure": {"cell": {"a": 3.308, "c": 19.602}, "sites": [["Mo", "3a", 0, 0, 0], ["Se", "3a", 0, 0, 0.2489], ["Se", "3a", 0, 0, 0.4178]], "relaxed_in": "r²SCAN+rVV10", "starting_structure": "a calculated one from the Open Quantum Materials Database"}, "ground_state": {"method": "r²SCAN+rVV10", "program": "our DFT code", "energy_above_hull_meV_per_atom": 0, "magnetic_order": "none"}, "notes_on_the_results": {"notes": ["Aligned by the mean electrostatic potential, HSE06's valence-band top lies 0.22 eV below r²SCAN+rVV10's, and its conduction-band bottom 0.20 eV above r²SCAN+rVV10's, whose gap is 0.99 eV with the supercell's settings. Unless it is said below, a deep level stays put while those edges move, so its depth changes by that edge's shift.", "The level (0/−1) is shallow: no deeper state of its hole was found by a search that began in PBEsol, and a hydrogen-like model with a calculated band mass of 0.91 free-electron masses binds it by roughly 0.082 eV.", "At a charge of −1, it has 3 Mo at 2.56 Å, where Se had 3 Mo at 2.53 Å.", "With the Fermi level at the valence-band top, the formation energy is 1.55 eV at a charge of +1. By these runs that charge is never stable, and in a larger cell the defect may not keep it.", "With the Fermi level less than 0.40 eV below the conduction-band bottom its energy is below zero, so it would form until it had pushed the Fermi level back.", "The remaining notes are on the crystal's structure and ground state.", "At its size, the gap in r²SCAN+rVV10 is typically 20 to 40% too narrow, by our tests, and can be under half the real one."]}, "run_times": {"this_property": ["Our DFT code, r²SCAN single point, 2 runs (3 atoms): 2 s (196 k-points) and 3 s (722 k-points) on 4 vCPUs (AMD EPYC).", "Our DFT code, r²SCAN single point with band energies, 4 runs (3 atoms): from 3 s (196 k-points, bands at 19 k-points) to 4 s (432 k-points, bands at 4 k-points) on 4 vCPUs (AMD EPYC), summing to 14 s.", "Our DFT code, HSE06 single point with band energies (3 atoms, 256 k-points, bands at 4 k-points): 20 s on 16 vCPUs (AMD EPYC).", "Our DFT code, r²SCAN DFPT Γ-point phonons, permittivity and Born charges with their ground state (3 atoms, 256 k-points, 256-point k-mesh for the density and further k-points of its own for the field's response): 13 s on 4 vCPUs (AMD EPYC).", "pydefect, finite-size charge corrections, 7 runs: 3 s each on 4 vCPUs (AMD EPYC), summing to 21 s.", "Its runs, timed or not, include those on the perfect crystal, and any on an element, but not those behind its hull of competing phases."]}}